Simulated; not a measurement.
{"formula": "La2Rh2In", "space_group": "P4/mbm", "property": "plasma frequency and Fermi velocity", "method": {"name": "r²SCAN", "program": "The DFT code and BoltzTraP2 26.3.1", "known_error": "In our tests on 28 metals, its plasma frequencies missed the measured ones by 13% in the median and were mostly too high, most of all in the magnets Fe and FeSn, at 1.7 and 2.6 times the measured."}, "notes": ["BoltzTraP2 interpolated the bands from 237 irreducible k-points. The sums over the Fermi surface are at 300 K, without spin–orbit coupling. The plasma frequency is Drude's, unscreened. All electrons are taken to have one mean free path λ, which isn't calculated. Correlations that make electrons heavier are left out."], "structure": {"cell": {"a": 7.676, "c": 3.97}, "sites": [["La", "4g", 0.1704, 0.6704, 0], ["Rh", "4h", 0.3639, 0.8639, 0.5], ["In", "2b", 0, 0, 0.5]], "relaxed_in": "r²SCAN", "starting_structure": "a calculated one from the Materials Project"}, "values": {"plasma_frequency_eV": 2.74, "rms_fermi_velocity_1e5_m_per_s": 3.45, "resistivity_times_mean_free_path_1e-16_ohm_m2": 24.6, "lowest_plasma_frequency_eV": 2.36, "highest_plasma_frequency_eV": 3.36, "resistivity_times_mean_free_path_along_best_axis_1e-16_ohm_m2": 16.7, "resistivity_times_mean_free_path_along_worst_axis_1e-16_ohm_m2": 32.1}, "ground_state": {"method": "r²SCAN", "program": "dft", "energy_above_hull_meV_per_atom": 37, "magnetic_order": "none"}, "notes_on_the_results": {"notes": ["The plasma frequency is 2.36 eV in the ab plane and 3.36 along c, with a root mean square of 2.74.", "The resistivity times λ is 32.1 × 10⁻¹⁶ Ω m² in the ab plane and 16.7 along c, with a harmonic mean of 24.6."]}, "run_times": {"this_property": ["r²SCAN single point with band energies (10 atoms, 180 k-points, bands at 42 k-points): 13 s on 4 vCPUs (AMD EPYC).", "r²SCAN single point with band energies, 4 runs (10 atoms, 180 k-points): from 12 s (bands at 100 k-points) to 22 s (bands at 320 k-points) on 16 vCPUs (AMD EPYC), summing to 72 s.", "BoltzTraP2, band interpolation and Boltzmann transport, 3 runs (10 atoms): from 3 s (6 bands, 42 irreducible k-points) to 4 s (8 bands, 237 irreducible k-points) on 4 vCPUs (AMD EPYC), summing to 11 s.", "Together these used 21 vCPU-minutes."]}}